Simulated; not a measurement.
{"formula": "Cu2AuF6", "space_group": "C2/c", "property": "Mössbauer parameters", "of": {"nucleus": "197Au"}, "method": {"name": "r²SCAN", "program": "dft", "known_error": "Those of linear gold(I) were 11 to 38% too small, and those of square-planar gold(III) up to 1.9 mm/s off, most of all where the measured one is near zero. These runs use the DFT code's usual PAW data, as the ground state did."}, "notes": ["The hyperfine field rests on the calculated magnetic order, leaves out its orbital and dipolar parts, which can be as large, and isn't given as a value. It has hardly been tested at this nucleus, and may be several times off.", "Spin–orbit coupling is left out, which can move the gradients at and beside Au. In our tests it moved some heavy elements' by next to nothing, and Bi's in Bi₂Se₃ by over half.", "The gradients are those of the magnetic state, whose order, uneven filling of the orbitals or slight distortion can give a site a gradient or an asymmetry that the structure's symmetry forbids.", "The line was fitted to shifts from −1.47 to +2.45 mm/s, so one outside that range may be further off.", "The remaining notes are on the crystal's structure and ground state.", "With spin–orbit coupling a gap in r²SCAN+U is usually too narrow, so it needn't be nearer the real one than the gap without.", "r²SCAN+U can choose the wrong magnetic order, or give one to a crystal that really has none.", "Where Cu is beyond divalent, the gap and the moments can be false: r²SCAN with a U gave both to LaCuO₃, whose films are paramagnetic metals (Wang et al., arXiv:2504.07369, 2025)."], "caution": "The crystal's structure or ground state is in some doubt; see the notes after the results.", "values": {"sites": {"Au": {"isomer_shift_mm_per_s": null, "quadrupole_splitting_mm_per_s": 0.25, "Vzz_1e21_V_per_m2": 2.21, "asymmetry": 0.68, "Vzz_axis": "along c", "contact_hyperfine_field_T": null}}}, "structure": {"cell": {"a": 7.752, "b": 14.477, "c": 4.748, "beta": 90.43}, "sites": [["Cu", "8f", 0.134, 0.0777, 0.5001], ["Au", "4e", 0, 0.3108, 0.25], ["F", "8f", 0.1033, 0.2055, 0.4971], ["F", "8f", 0.1256, 0.4131, 0.4818], ["F", "8f", 0.1188, 0.0581, 1.0039]], "relaxed_in": "r²SCAN+U (U = 3 eV on Cu)", "starting_structure": "a calculated one from the Alexandria database"}, "ground_state": {"method": "r²SCAN+U", "program": "dft", "energy_above_hull_meV_per_atom": 123, "magnetic_order": "antiferromagnetic"}, "notes_on_the_results": {"notes": ["The parameters are for atoms at rest. Velocities are for the γ ray of 77.3 keV. They are calculated without the U, on the structure and in the magnetic order that r²SCAN+U gave. The splitting has the sign of eQVzz, for the ground level's tabulated quadrupole moment Q of +547 mb (Stone, IAEA, INDC(NDS)-0833, 2021).", "At Au the isomer shift comes out as −4.16 mm/s.", "At Au the calculation gives a contact hyperfine field of size 169.8 T.", "By Löwdin's projections in the DFT code, Au's d orbitals hold 9.18 electrons, and dxy + dx²−y² − (dxz + dyz)/2 − dz² is −0.05, with z along the axis of Vzz. These counts move charge from anions to cations, so they compare only between sites with like neighbours, and to about 0.03 electron. A positive imbalance makes Vzz more positive, but uneven p orbitals, which aren't counted, often outweigh it.", "The isomer shift is against a source in Pt, from the density at the nucleus by a straight line that is fitted to the measured shifts of 12 sites. It misses those by nearly a fifth of their range, so the shift isn't given as a value.", "The remaining notes are on the crystal's structure and ground state.", "The crystal's relaxation moved far from the starting structure.", "The electrons with a U may settle in several states, and this is the lowest that a search found in this cell.", "The ground state's band edges weren't searched for again with spin–orbit coupling, so its gap with that may be too wide.", "The crystal has moments on Au, which has no U, and in our tests on such compounds the gap in r²SCAN+U was typically a third of HSE06's."]}, "run_times": {"this_property": ["r²SCAN single point with electric field gradients (36 atoms, 72 k-points, spin-polarised): 65 s on 16 vCPUs (Intel Xeon).", "r²SCAN single point, 3 runs (36 atoms, spin-polarised): from 39 s (20 k-points) to 2.0 min (72 k-points) on 16 vCPUs, summing to 4.6 min.", "Together these used 90 vCPU-minutes."]}}